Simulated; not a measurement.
{"formula": "MgTiO3", "space_group": "R-3", "property": "the paramagnet's gap, local moments and mass enhancement, from its d electrons' repulsion", "method": {"name": "DFT+DMFT, starting from the crystal as relaxed in r²SCAN", "program": "w2dynamics 1.1.5; Quantum ESPRESSO 7.5; TRIQS 4.0.2", "settings": {"double_counting": "following", "bands": "pbesol", "kelvin": 600, "anion_u": true}, "run_in": "PBEsol+DMFT at 600 K", "by_quantity": ["band gap: PBEsol+DMFT at 600 K, paramagnetic"], "in_general": "Dynamical mean-field theory solves open d shells' density–density repulsion by quantum Monte Carlo, without magnetic order, spin–orbit coupling or correlations between atoms. It starts from DFT, with a fixed U lowering anions' p levels. U is from linear response (±0.5 eV), and J 70% of the atom's. Gaps are mostly within 1 eV of measurement (Fe₂O₃'s is nearly doubled), γ within about threefold. Some Mott insulators stay metallic. This calculation starts from PBEsol's bands. In our tests its gaps on r²SCAN's and PBEsol's bands differed by up to about 0.8 eV, either way. On r²SCAN's its γ was lower in 9 of 10 metals, typically by 15%, and so further below measurement in 8. On r²SCAN's bands over a third of the high-spin oxides of Mn, Fe and Co didn't settle, and so got no values. On PBEsol's, the fluoride MnF₂'s gap is 2 to 4 eV too narrow. Quantum ESPRESSO gives the bands and U. TRIQS gives the orbitals and lattice sums, and w2dynamics the Monte Carlo, which TRIQS repeats. Our own scripts run the loop, fit the self-energy, and derive gaps, masses and γ.", "caveats": ["A broad band may give none, though it holds many states. The gap is found from a self-energy that is continued from imaginary frequencies, so gaps that differ by under about 0.4 eV may differ only by noise.", "Hund's coupling, the double counting and the use of a U on anions were chosen here to suit measured gaps, masses and heat capacities, perhaps including this crystal's."]}, "notes": ["DFT+DMFT of the paramagnet at 600 K, by w2dynamics and TRIQS on Quantum ESPRESSO's PBEsol bands without spin. The p levels are lowered by a fixed U, from linear response in other compounds: 8 eV on O. The d shells have U from linear response and J at 70% of the free atom's: 4.6 and 0.57 eV for Ti."], "structure": {"cell": {"a": 5.054, "c": 13.879}, "sites": [["Mg", "6c", 0, 0, 0.1454], ["Ti", "6c", 0, 0, 0.356], ["O", "18f", 0.0177, 0.3717, 0.92]], "relaxed_in": "r²SCAN", "starting_structure": "a measured one from the Crystallography Open Database"}, "values": {"paramagnet's_state_by_DMFT_(insulator_semimetal_bad_metal_damped_metal_or_Fermi_liquid)": "insulator", "paramagnet's_gap_by_DMFT_in_eV": 4.8, "magnetic_ions'_share_of_the_states_at_the_poorer_edge_of_the_gap_by_DMFT_taken_as_0_if_there_is_no_gap_or_a_wide_band_sets_it_in_%": 0, "mass_enhancement_by_DMFT": null, "electronic_heat_capacity_coefficient_γ_by_DMFT_per_formula_unit_in_mJ/(mol_K²)": null, "paramagnet's_largest_lasting_local_moment_along_one_axis_by_DMFT_in_μB": 0, "largest_instantaneous_local_moment_along_one_axis_by_DMFT_in_μB": 1.17}, "notes_on_the_results": {"notes": ["The paramagnet is an insulator, with a gap of 4.8 eV, where the bands have a gap of 4.3 eV. In their nearest 0.5 eV, the main bodies of states are 3% Ti d on the filled side and 87% Ti d on the empty one.", "Ti's d shell holds 1.52 electrons with its share of the bonds (1.77 in the bands), and that number fluctuates by ±0.93. Electrons in each orbital (x lies along a, and z at right angles to a and b): t₂g (dz²) 0.24; t₂g 0.25 × 2; eg 0.39 × 2.", "Ti's moment is 1.17 μB at any instant, as a root mean square along one axis, and 0.00 μB of that lasts rather than being screened. Its d states peak at about +3.0 and +5.0 eV from the middle of the gap. Peaks that lie over 1 eV away are rough, and may merge. A broad band may give none, though it holds many states. The gap is found from a self-energy that is continued from imaginary frequencies, so gaps that differ by under about 0.4 eV may differ only by noise."]}, "run_times": {"this_calculation": ["Quantum ESPRESSO, DFPT@PBEsol linear-response Hubbard U with its ground state (10 atoms, 1 perturbed atom, coarse k- and q-meshes): 4.3 min on 16 vCPUs (AMD EPYC)."]}}